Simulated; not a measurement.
{"formula": "Pd2Cu5Si", "space_group": "Pbam", "property": "plasma frequency and Fermi velocity", "method": {"name": "r²SCAN", "program": "The DFT code and BoltzTraP2 26.3.1", "known_error": "In our tests on 28 metals, its plasma frequencies missed the measured ones by 13% in the median and were mostly too high, most of all in the magnets Fe and FeSn, at 1.7 and 2.6 times the measured."}, "notes": ["BoltzTraP2 interpolated the bands from 3241 irreducible k-points. The sums over the Fermi surface are at 300 K, without spin–orbit coupling. The plasma frequency is Drude's, unscreened. All electrons are taken to have one mean free path λ, which isn't calculated. Correlations that make electrons heavier are left out."], "values": {"plasma_frequency_eV": 5.0, "rms_fermi_velocity_1e5_m_per_s": 6.23, "resistivity_times_mean_free_path_1e-16_ohm_m2": 12.9, "lowest_plasma_frequency_eV": 4.5, "highest_plasma_frequency_eV": 5.74, "resistivity_times_mean_free_path_along_best_axis_1e-16_ohm_m2": 10.1, "resistivity_times_mean_free_path_along_worst_axis_1e-16_ohm_m2": 15.6}, "structure": {"cell": {"a": 5.185, "b": 10.301, "c": 3.732}, "sites": [["Pd", "4g", 0.1982, 0.3899, 0], ["Cu", "2b", 0, 0, 0.5], ["Cu", "4g", 0.1965, 0.1369, 0], ["Cu", "4h", 0.0538, 0.7475, 0.5], ["Si", "2d", 0, 0.5, 0.5]], "relaxed_in": "r²SCAN", "starting_structure": "a calculated one from the Alexandria database"}, "ground_state": {"method": "r²SCAN", "program": "dft", "energy_above_hull_meV_per_atom": 58, "magnetic_order": "none"}, "notes_on_the_results": {"notes": ["The plasma frequency is 5.74 eV along c, 4.67 along b and 4.50 along a, with a root mean square of 5.00. On their own k-mesh, these sums have 0.31 states per eV and atom at the Fermi level.", "The resistivity times λ is 10.1 × 10⁻¹⁶ Ω m² along c, 14.3 along b and 15.6 along a, with a harmonic mean of 12.9."]}, "run_times": {"this_property": ["r²SCAN single point with band energies, 16 runs (16 atoms, 216 k-points): from 9 s (bands at 80 k-points) to 66 s (bands at 540 k-points) on 16 vCPUs, summing to 10 min.", "BoltzTraP2, band interpolation and Boltzmann transport, 4 runs (16 atoms): from 4 s (7 bands, 80 irreducible k-points) to 15 s (8 bands, 1,190 irreducible k-points) on 4 vCPUs (AMD EPYC), summing to 33 s.", "BoltzTraP2, band interpolation and Boltzmann transport (16 atoms, 8 bands, 3,241 irreducible k-points): 34 s on 32 vCPUs (AMD EPYC).", "Together these used 3.1 vCPU-hours."]}}